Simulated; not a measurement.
{"formula": "LiYbCu2P2", "space_group": "P-3m1", "property": "magnetic moments under pressure", "method": {"name": "r²SCAN, from cells of slightly less and more volume with the shape and atoms relaxed, at 0 K", "program": "dft", "known_error": "In our tests of r²SCAN on three strongly magnetic metals, the net moment's fall with pressure was within 12% of the measured one in two of them, but three times too small in YFe₂, and in 29 crystals whose d ln m/d ln V was 1 or more, another meta-GGA found no magnetic order in half, and typically differed by a factor of two in the rest."}, "notes": ["The values leave out spin–orbit coupling.", "The remaining notes are on the crystal's structure and ground state.", "r²SCAN binds trivalent Yb too weakly, by about 0.6 eV for each Yb atom beyond its usual error, and divalent YbCl₂ by 0.4, in our tests against measurement. It also puts Yb's filled 4f levels too high, which narrows the gap of a compound of divalent Yb or closes it."], "caution": "The crystal's structure or ground state is in some doubt; see the notes after the results.", "values": {"log_moment_slope_with_log_volume": 0.14, "hydrostatic_bulk_modulus_GPa": 89.1}, "structure": {"cell": {"a": 3.955, "c": 6.537}, "sites": [["Li", "1a", 0, 0, 0], ["Yb", "1b", 0, 0, 0.5], ["Cu", "2d", "1/3", "2/3", 0.1642], ["P", "2d", "1/3", "2/3", 0.7641]], "relaxed_in": "r²SCAN", "starting_structure": "a calculated one from the Materials Project"}, "ground_state": {"method": "r²SCAN", "program": "dft", "energy_above_hull_meV_per_atom": 0, "magnetic_order": "antiferromagnetic"}, "notes_on_the_results": {"notes": ["With 2% less and more volume (steps of 0.02 in ln V), and the shape and atoms relaxed, in the same magnetic order, the pressure changes by +1.87 and −1.69 GPa, which is a bulk modulus of 89.1 GPa. Each 1% of volume changes a by 0.24% and c by 0.51%.", "The integral of the spin density's size, which is 0.07 μB per atom, changes by −0.35% when squeezed and by +0.22% when stretched, so d ln m/d ln V is 0.14.", "The remaining notes are on the crystal's structure and ground state.", "DFT often gives a metal weak moments that the real one lacks, so this one's may not be real.", "Spin–orbit coupling takes the ground state's density of states at the Fermi level from 0.69 to 0.98 per eV per atom. So large a change may come from a sharp peak, and is then unreliable.", "Spin–orbit coupling takes the ground state's largest spin moment from 0.38 to 0.23 μB."]}, "run_times": {"this_property": ["r²SCAN relaxation in a fixed cell, 9 runs (12 atoms, 504 k-points, spin-polarised): from 78 s (1 step) to 4.1 min (6 steps) on 16 vCPUs (AMD EPYC), summing to 25 min."]}}